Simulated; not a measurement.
{"formula": "LaYO3", "space_group": "Ibca", "property": "barrier to an ion's migration", "of": {"ion": "La", "charge": 3, "mechanism": "vacancy", "path": "the easiest"}, "method": {"name": "r²SCAN in a supercell, on paths from nudged elastic bands in the learned potential PET-MAD", "program": "The DFT code, with UPET 0.3.1 and ASE 3.30 for the paths"}, "notes": ["The barrier is the least energy, above the lowest form of one isolated vacancy, at which the hops that were found join into an endless path. The energy to make the vacancy, its binding to other defects, and zero-point motion are left out.", "The supercell has 80 atoms and repeats every 11.0 Å, with the crystal's lattice held. The vacancy is made by removing La³⁺, against a uniform background charge, so no polaron goes with it. A real vacancy may take a lower charge than that.", "The potential's own figures and the size corrections come from structures that the learned potential PET-MAD relaxed and DFT didn't. The potential was trained on r²SCAN, and has no notion of charge.", "Each energy has its own size correction, for the strain between the defect and its periodic copies, which the potential finds in a cell of 320 atoms. By a sum over point charges, the charge's interaction with its copies makes the barrier too high by about 1.3 eV divided by the static permittivity, which wasn't calculated.", "An element's sites are numbered in the order in which the structure lists them.", "The search follows a limited number of forms and hops, and can miss a lower path.", "Fixed settings of the search for hops, unless a run says otherwise: BFGS relaxes the defect's forms to 0.015 eV/Å or for 150 steps, whichever comes first. Each hop is first relaxed halfway along, in up to 5 of the roomiest ways past the atoms in between. Only hops that may bear on a barrier, and a few more, get a band, by one of those ways. Another way gets one only if its middle lies below that band's top, so a lower way can be missed. A band starts with 5 to 9 images between its ends, and has springs of 1 eV/Å² and the improved tangent. FIRE moves it to 0.3 eV/Å or for 25 steps, and then, with its top image climbing and looser limits for the others, to 0.04 eV/Å or for 80 steps. A band that passes a resting place is split there. A top image that hasn't settled is then moved on its own, by BFGS. A hop is given up if its ends relax to other places, if over 0.12 eV/Å is left on its top image, or if an atom jumps over 2.2 Å between images. In a larger cell BFGS relaxes each form and saddle to 0.01 eV/Å or for 110 steps, with a saddle kept from moving along its band. Any band still running 120 minutes into the search is stopped, and so is any relaxation at 180 minutes.", "Fixed settings of DFT's correction of a hop: it takes up to 10 quasi-Newton steps, which start from the potential's force constants and move no atom over 0.2 Å. They end once the next is predicted to change the energy by under 0.02 eV, or 0.06 after the last that is allowed, and that change is added. A saddle whose first forces reach 0.15 eV/Å (rms) is also tested by a step off it, if any step is left.", "The remaining notes are on the crystal's structure and ground state.", "The gap in r²SCAN is typically 20 to 30% too narrow, by our tests."], "caution": "Some of these results are doubtful; see the notes after them.", "structure": {"cell": {"a": 10.971, "b": 10.992, "c": 11.023}, "sites": [["La", "8a", 0, 0, 0], ["La", "8d", 0.25, 0.2236, 0], ["Y", "8c", 0.2182, 0, 0.25], ["Y", "8e", 0, 0.25, 0.2779], ["O", "16f", 0.098, 0.142, 0.1342], ["O", "16f", 0.1308, 0.1037, 0.8497], ["O", "16f", 0.1404, 0.1262, 0.3907]], "relaxed_in": "r²SCAN", "starting_structure": "an ordered model of a disordered alloy, made by putting other elements into a structure from the Materials Project or the Crystallography Open Database and relaxing it with the learned potential PET-OMat"}, "values": {"barrier_by_its_own_sites_alone_eV": 1.62, "path_crosses_the_crystal": "along a", "hops_calculated_in_DFT": [{"between": "La1 and La2", "length_Å": 4.09, "direction": "along ⟨110⟩", "saddle_above_the_lowest_form_eV": 1.62}], "neighbours_of_the_moving_ion": {"at_the_limiting_saddle": "3 O at 2.13 to 2.33 Å", "nearest_other_atom_there": "O at 2.74 Å", "nearest_O_there_had_they_not_moved": "1.94 to 2.40 Å", "nearest_O_when_it_is_on_its_lattice_site": "6 at 2.37 to 2.49 Å"}, "size_correction_in_the_barrier_eV": -0.09, "by_the_learned_potential_alone": {"barrier_by_its_own_sites_alone_eV": 1.48, "energies_along_the_limiting_hop_without_size_correction_eV": [0.01, 0.47, 1.3, 1.56, 1.43, 1.52, 1.23, 0.48, 0.17], "limiting_hop_bows_by_Å": 0.7}}, "ground_state": {"method": "r²SCAN", "program": "dft", "energy_above_hull_meV_per_atom": 32, "magnetic_order": "none"}, "notes_on_the_results": {"notes": ["Only hops between La's own sites were tried, and the limiting one is 4.09 Å long, while Y has like sites 3.65 Å from them. A path by way of those is probably lower, so this needn't be La's real barrier. In three zinc-blende alloys, an ion's barrier by such long hops was 1.7 to 2.3 times that by short ones, at a composition where it had most of the sites.", "As the potential relaxes it, without DFT, the vacancy is lowest at La1. It is 0.18 eV higher at La2.", "In the potential, and before any correction for the cell's size, the limiting hop has a resting place on the way, 0.14 eV below the saddle.", "On the potential's vacancy and saddle, r²SCAN found forces of 0.17 eV/Å (rms). Relaxing them in r²SCAN moved atoms by up to 0.05 Å. That took 1 step for the vacancy and 1 step for the saddle.", "Of 8 candidate hops, the potential has a finished band for 4. With no correction for the cell's size, it has the limiting hop's top at 1.56 eV. The lowest hops that this calculation left to the potential are one from La1 to La2, of 3.68 Å in the ab plane, with its top at 2.25 eV; one from La2 to La2, of 5.54 Å in the bc plane, at 4.34 eV; one from La1 to La1, of 5.51 Å along c, at 4.36 eV.", "By the potential alone, on structures that it relaxed and with its size corrections, joining hops into one network in the ab plane takes 0.64 eV more than its own easiest path.", "Joining hops into one network in all three directions takes 3.96 eV, by a calculation that rests partly on structures which only the potential relaxed. The 3.96 eV is by La's own sites alone, and a path by way of Y's is probably lower.", "In the supercell the potential has 1.56 eV for the saddle that limits its own easiest path, and on the same structures, with no atom moved, a second potential, PET-OMat, has 1.56 eV.", "The remaining notes are on the crystal's structure and ground state.", "Another structure of this formula, one from the Materials Project in space group Pnma, lies 16 meV per atom below the crystal."]}, "run_times": {"this_property": ["The learned potential PET-MAD, relaxations and nudged elastic bands for a vacancy's hops, then single points of the smaller cell in PET-OMat (79 atoms, at least 4 paths, minima and saddles relaxed again with 319 atoms): 4.4 min on 16 vCPUs (AMD EPYC).", "The learned potential PET-MAD, finite-difference Hessian to precondition DFT's steps, 2 runs (79 atoms): 96 to 98 s each on 4 vCPUs (AMD EPYC).", "r²SCAN single point, 5 runs (79 atoms, 1 k-point, charged cell): 32 to 38 s each on 4 vCPUs (AMD EPYC), summing to 3.0 min.", "Together these used 95 vCPU-minutes."]}}